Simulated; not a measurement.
{"formula": "RbTl2Zn2F7", "space_group": "I4/mmm", "property": "electric field gradients and quadrupole couplings", "method": {"name": "r²SCAN", "program": "dft", "known_error": "In our tests on 74 crystals, 83 quadrupole couplings of various elements lay typically 10% from the measured ones, and within 25% four times in five, though small ones can be far off."}, "notes": ["The gradients are for atoms at rest. Vzz is the tensor's principal value of largest size. A coupling is the size of eQVzz/h, for the isotope's tabulated quadrupole moment Q (Stone, IAEA, INDC(NDS)-0833, 2021). A site's number counts its element's sites in the structure's order.", "Spin–orbit coupling is left out, which can move the gradients at and beside Tl. In our tests it moved some heavy elements' by next to nothing, and Bi's in Bi₂Se₃ by over half.", "We haven't compared a gradient at Tl with measurement, so the known error doesn't cover it.", "The remaining notes are on the crystal's structure and ground state.", "Without spin–orbit coupling, the gap in r²SCAN of a halide of Tl or Pb is typically about 10% too narrow.", "With spin–orbit coupling a gap in r²SCAN is usually too narrow, so it needn't be nearer the real one than the gap without."], "structure": {"cell": {"a": 4.105, "c": 22.164}, "sites": [["Rb", "2a", 0, 0, 0], ["Tl", "4e", 0, 0, 0.1857], ["Zn", "4e", 0, 0, 0.4071], ["F", "2b", 0, 0, 0.5], ["F", "4e", 0, 0, 0.3174], ["F", "8g", 0, 0.5, 0.0926]], "relaxed_in": "r²SCAN", "starting_structure": "a calculated one, made by putting other elements into a structure from the Materials Project or the Crystallography Open Database and relaxing it with the learned potential PET-OMat"}, "values": {"sites": {"Rb": {"Vzz_1e21_V_per_m2": 0.108, "asymmetry": 0.0, "isotope": "87Rb", "quadrupole_coupling_size_MHz": 0.347, "highest_NQR_line_MHz": 0.174}, "Tl": {"Vzz_1e21_V_per_m2": 0.96, "asymmetry": 0.0}, "Zn": {"Vzz_1e21_V_per_m2": -1.72, "asymmetry": 0.0, "Vzz_axis": "along c (towards a neighbouring F)", "isotope": "67Zn", "quadrupole_coupling_size_MHz": 5.07, "highest_NQR_line_MHz": 1.52}, "F1": {"Vzz_1e21_V_per_m2": 10.1, "asymmetry": 0.0}, "F2": {"Vzz_1e21_V_per_m2": 4.97, "asymmetry": 0.0}, "F3": {"Vzz_1e21_V_per_m2": 8.74, "asymmetry": 0.05}}}, "ground_state": {"method": "r²SCAN", "program": "dft", "energy_above_hull_meV_per_atom": 0, "magnetic_order": "none"}, "run_times": {"this_property": ["r²SCAN single point with electric field gradients (12 atoms, 243 k-points): 10 s on 4 vCPUs (Intel Xeon)."]}}